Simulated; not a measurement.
{"formula": "CrO2", "space_group": "Pnma", "property": "magnetic moments under pressure", "method": {"name": "r²SCAN+U (U = 1 eV on Cr), from cells of slightly less and more volume with the shape and atoms relaxed, at 0 K", "program": "dft", "known_error": "In our tests of r²SCAN on three strongly magnetic metals, the net moment's fall with pressure was within 12% of the measured one in two of them, but three times too small in YFe₂, and in 29 crystals whose d ln m/d ln V was 1 or more, another meta-GGA found no magnetic order in half, and typically differed by a factor of two in the rest."}, "notes": ["The remaining notes are on the crystal's structure and ground state.", "r²SCAN+U can choose the wrong magnetic order, or give one to a crystal that really has none."], "caution": "Some of these results are doubtful; see the notes after them.", "values": {"log_moment_slope_with_log_volume": 0.5, "hydrostatic_bulk_modulus_GPa": 111}, "measured": ["Measured on CrO2 (P42/mnm): bulk modulus 235 GPa (powder, high-pressure X-ray diffraction)."], "structure": {"cell": {"a": 9.192, "b": 2.928, "c": 4.641}, "sites": [["Cr", "4c", 0.1384, 0.25, -0.0121], ["O", "4c", 0.2786, 0.25, 0.6996], ["O", "4c", 0.4612, 0.25, 0.3043]], "relaxed_in": "r²SCAN+U (U = 1 eV on Cr)", "starting_structure": "a calculated one from the Materials Project"}, "ground_state": {"method": "r²SCAN+U", "program": "dft", "energy_above_hull_meV_per_atom": 76, "magnetic_order": "ferromagnetic"}, "notes_on_the_results": {"notes": ["With 2% less and more volume (steps of 0.02 in ln V), and the shape and atoms relaxed, in the same magnetic order, the pressure changes by +2.21 and −2.23 GPa, which is a bulk modulus of 111 GPa. Each 1% of volume changes a by −0.06%, b by 0.16% and c by 0.90%.", "The integral of the spin density's size, which is 0.90 μB per atom, changes by −0.97% when squeezed and by +1.05% when stretched, so d ln m/d ln V is 0.50. The net moment doesn't change.", "Its elastic constants didn't settle whether the structure is mechanically stable, and these results are for it with its symmetry kept.", "The remaining notes are on the crystal's structure and ground state.", "The crystal lies 76 meV per atom above another structure of this formula, one from the Materials Project in space group P4_2/mnm.", "The crystal comes out as a metal with its U, which suits insulators: a U favours moments, and an order of charges or orbitals that would open a gap can be missed."]}, "run_times": {"this_property": ["r²SCAN+U relaxation in a fixed cell, 6 runs (12 atoms, 704 k-points, spin-polarised): from 32 s to 80 s (both of those: 4 steps) on 16 vCPUs, summing to 5.5 min."]}}